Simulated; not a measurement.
{"formula": "Ir5Ga6", "space_group": "Immm", "property": "plasma frequency and Fermi velocity", "method": {"name": "r²SCAN", "program": "The DFT code and BoltzTraP2 26.3.1", "known_error": "In our tests on 28 metals, its plasma frequencies missed the measured ones by 13% in the median and were mostly too high, most of all in the magnets Fe and FeSn, at 1.7 and 2.6 times the measured."}, "notes": ["BoltzTraP2 interpolated the bands from 1513 irreducible k-points. The sums over the Fermi surface are at 300 K, without spin–orbit coupling. The plasma frequency is Drude's, unscreened. All electrons are taken to have one mean free path λ, which isn't calculated. Correlations that make electrons heavier are left out."], "structure": {"cell": {"a": 4.267, "b": 5.867, "c": 12.824}, "sites": [["Ir", "2a", 0, 0, 0], ["Ir", "4i", 0, 0, 0.3269], ["Ir", "4j", 0.5, 0, 0.1606], ["Ga", "4h", 0, 0.2279, 0.5], ["Ga", "8l", 0, 0.2618, 0.1604]], "relaxed_in": "r²SCAN", "starting_structure": "a calculated one from the Alexandria database"}, "values": {"plasma_frequency_eV": 4.62, "rms_fermi_velocity_1e5_m_per_s": 6.41, "resistivity_times_mean_free_path_1e-16_ohm_m2": 16.6, "lowest_plasma_frequency_eV": 3.32, "highest_plasma_frequency_eV": 5.99, "resistivity_times_mean_free_path_along_best_axis_1e-16_ohm_m2": 9.55, "resistivity_times_mean_free_path_along_worst_axis_1e-16_ohm_m2": 31.3}, "ground_state": {"method": "r²SCAN", "program": "dft", "energy_above_hull_meV_per_atom": 17, "magnetic_order": "none"}, "notes_on_the_results": {"notes": ["The plasma frequency is 5.99 eV along a, 4.12 along c and 3.32 along b, with a root mean square of 4.62. On their own k-mesh, these sums have 0.29 states per eV and atom at the Fermi level.", "The resistivity times λ is 9.55 × 10⁻¹⁶ Ω m² along a, 22.8 along c and 31.3 along b, with a harmonic mean of 16.6."]}, "run_times": {"this_property": ["r²SCAN single point with band energies, 7 runs (11 atoms, 320 k-points): from 10 s (bands at 93 k-points) to 33 s (bands at 1,513 k-points) on 16 vCPUs (AMD EPYC), summing to 2.1 min.", "BoltzTraP2, band interpolation and Boltzmann transport, 4 runs (11 atoms, 4 bands): from 7 s (93 irreducible k-points) to 18 s (1,513 irreducible k-points) on 4 vCPUs (AMD EPYC), summing to 39 s.", "Together these used 36 vCPU-minutes."]}}